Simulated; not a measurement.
{"formula": "Pd3AuTe8", "space_group": "C2/m", "property": "plasma frequency and Fermi velocity", "method": {"name": "r²SCAN+rVV10", "program": "The DFT code and BoltzTraP2 26.3.1", "known_error": "In our tests on 28 metals, its plasma frequencies missed the measured ones by 13% in the median and were mostly too high, most of all in the magnets Fe and FeSn, at 1.7 and 2.6 times the measured."}, "notes": ["BoltzTraP2 interpolated the bands from 9252 irreducible k-points. The sums over the Fermi surface are at 300 K, without spin–orbit coupling. The plasma frequency is Drude's, unscreened. All electrons are taken to have one mean free path λ, which isn't calculated. Correlations that make electrons heavier are left out."], "values": {"plasma_frequency_eV": 5.05, "rms_fermi_velocity_1e5_m_per_s": 6.65, "resistivity_times_mean_free_path_1e-16_ohm_m2": 14.1, "lowest_plasma_frequency_eV": 4.84, "highest_plasma_frequency_eV": 5.17, "resistivity_times_mean_free_path_along_best_axis_1e-16_ohm_m2": 13.5, "resistivity_times_mean_free_path_along_worst_axis_1e-16_ohm_m2": 14.8}, "structure": {"cell": {"a": 10.281, "b": 8.159, "c": 8.75, "beta": 125.83}, "sites": [["Pd", "2a", 0, 0, 0], ["Pd", "4f", 0.25, 0.25, 0.5], ["Au", "2b", 0, 0.5, 0], ["Te", "4i", 0.0343, 0, 0.3356], ["Te", "4i", 0.4672, 0, 0.6497], ["Te", "8j", 0.2191, 0.2447, 0.1699]], "relaxed_in": "r²SCAN+rVV10", "starting_structure": "a calculated one from the Alexandria database"}, "ground_state": {"method": "r²SCAN+rVV10", "program": "dft", "energy_above_hull_meV_per_atom": 7, "magnetic_order": "none"}, "notes_on_the_results": {"notes": ["The plasma frequency is 5.17 eV at 6° from the normal to the ab plane, 5.13 along b and 4.84 at 6° from a, with a root mean square of 5.05. On their own k-mesh, these sums have 0.55 states per eV and atom at the Fermi level.", "The resistivity times λ is 13.5 × 10⁻¹⁶ Ω m² at 6° from the normal to the ab plane, 13.9 along b and 14.8 at 6° from a, with a harmonic mean of 14.1.", "The remaining notes are on the crystal's structure and ground state.", "The crystal's relaxation began in space group P-1 with 12 atoms in the primitive cell, and ended within 0.03 Å of the higher symmetry of space group C2/m."]}, "run_times": {"this_property": ["r²SCAN+rVV10 single point with band energies, 20 runs (12 atoms, 175 k-points): from 45 s (bands at 148 k-points) to 3.6 min (bands at 1,028 k-points) on 16 vCPUs (Intel Xeon), summing to 28 min.", "BoltzTraP2, band interpolation and Boltzmann transport, 4 runs (12 atoms, 8 bands): from 6 s (148 irreducible k-points) to 46 s (3,002 irreducible k-points) on 4 vCPUs (Intel Xeon), summing to 72 s.", "BoltzTraP2, band interpolation and Boltzmann transport (12 atoms, 8 bands, 9,252 irreducible k-points): 3.3 min on 32 vCPUs (AMD EPYC).", "Together these used 9.4 vCPU-hours."]}}